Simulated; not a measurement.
{"formula": "LaZrSn", "space_group": "I4/mmm", "property": "plasma frequency and Fermi velocity", "method": {"name": "r²SCAN", "program": "The DFT code and BoltzTraP2 26.3.1", "known_error": "In our tests on 28 metals, its plasma frequencies missed the measured ones by 13% in the median and were mostly too high, most of all in the magnets Fe and FeSn, at 1.7 and 2.6 times the measured."}, "notes": ["BoltzTraP2 interpolated the bands from 264 irreducible k-points. The sums over the Fermi surface are at 300 K, without spin–orbit coupling. The plasma frequency is Drude's, unscreened. All electrons are taken to have one mean free path λ, which isn't calculated. Correlations that make electrons heavier are left out.", "These are the figures of the magnetic order that is given, and can change much with that order.", "The remaining notes are on the crystal's structure and ground state.", "r²SCAN can give a metal moments that are too large, or that the real one lacks, and can choose the wrong order."], "values": {"plasma_frequency_eV": 2.57, "rms_fermi_velocity_1e5_m_per_s": 4.16, "resistivity_times_mean_free_path_1e-16_ohm_m2": 32.8, "lowest_plasma_frequency_eV": 1.49, "highest_plasma_frequency_eV": 2.97, "resistivity_times_mean_free_path_along_best_axis_1e-16_ohm_m2": 24.6, "resistivity_times_mean_free_path_along_worst_axis_1e-16_ohm_m2": 99.2, "spin_polarisation_of_current_percent": 38}, "structure": {"cell": {"a": 4.497, "c": 17.444}, "sites": [["La", "4e", 0, 0, 0.1766], ["Zr", "4c", 0, 0.5, 0], ["Sn", "4e", 0, 0, 0.3784]], "relaxed_in": "r²SCAN", "starting_structure": "a calculated one from the Alexandria database"}, "ground_state": {"method": "r²SCAN", "program": "dft", "energy_above_hull_meV_per_atom": 12, "magnetic_order": "ferromagnetic"}, "notes_on_the_results": {"notes": ["The plasma frequency is 2.97 eV in the ab plane and 1.49 along c, with a root mean square of 2.57.", "The resistivity times λ is 24.6 × 10⁻¹⁶ Ω m² in the ab plane and 99.2 along c, with a harmonic mean of 32.8.", "The mean plasma frequency is 2.14 eV for the majority spin and 1.43 eV for the minority spin, which add in squares. In these sums the two spins have 0.27 and 0.16 states per eV and atom, with root-mean-square velocities of 4.34 and 3.84 × 10⁵ m/s. With one relaxation time, the current's spin polarisation is 38%, in favour of the majority spin."]}, "run_times": {"this_property": ["r²SCAN single point with band energies, 5 runs (6 atoms, 512 k-points, spin-polarised): from 14 s (bands at 60 k-points) to 47 s (bands at 320 k-points) on 16 vCPUs (AMD EPYC), summing to 2.1 min.", "BoltzTraP2, band interpolation and Boltzmann transport, 3 runs (6 atoms, 9 bands): from 4 s (108 irreducible k-points) to 6 s (264 irreducible k-points) on 4 vCPUs (AMD EPYC), summing to 15 s.", "Together these used 35 vCPU-minutes."]}}